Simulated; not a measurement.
{"formula": "Eu2MgH6", "space_group": "P-3m1", "property": "magnetocrystalline anisotropy and orbital moments", "method": {"name": "r²SCAN with spin–orbit coupling, in the projected form, by second variation, and then self-consistently", "program": "dft", "known_error": "On insulators of Gd and Eu in our tests, the results that passed our checks missed the measured anisotropy by up to 0.4 meV for each such atom. r²SCAN has no unique form for spins that can tilt. On 60 random magnets with small cells, in the DFT code but with older PAW data and coarser k-meshes, the spin–orbit part in its multicollinear form, which we trust less, differed from the projected form's by a median of 21%, and had the other sign for 6."}, "notes": ["A half-filled f shell has next to no orbital moment, so its own anisotropy is small. In our tests on gadolinium and on compounds of it and of europium, the results that passed our checks missed the measured anisotropy by up to 0.4 meV for each such atom in insulators, in r²SCAN, and by up to 1.8 in metals, in PBEsol. Semilocal functionals put europium's filled f levels too high, so where they come near the Fermi level the miss can be larger. In our tests on its compounds they mostly came so near that no result passed them.", "The anisotropy is for 0 K, and includes the dipolar energy. We haven't tested the orbital moments against measurements.", "The remaining notes are on the crystal's structure and ground state.", "r²SCAN can make the volume of a compound of divalent Eu 5% too small.", "r²SCAN puts europium's filled 4f states too high, so the real gap may be much wider than r²SCAN's.", "r²SCAN can choose the wrong magnetic order, or give one to a crystal that really has none."], "caution": "Some of these results are doubtful; see the notes after them.", "values": {"anisotropy_constant_MJ_per_m3": 0.66, "anisotropy_energy_meV_per_magnetic_atom": 0.21, "easy_axis": "c", "direction_is_clear_of_the_known_error": false, "spin_magnetisation_T": 1.6, "orbital_moments_μB": {"spins along c": {"Eu": -0.061}, "spins along a": {"Eu": -0.06}}}, "structure": {"cell": {"a": 5.382, "c": 4.068}, "sites": [["Eu", "2d", "1/3", "2/3", 0.2612], ["Mg", "1a", 0, 0, 0], ["H", "6i", 0.1797, 0.8203, 0.7627]], "relaxed_in": "r²SCAN", "starting_structure": "a calculated one from the Materials Project"}, "ground_state": {"method": "r²SCAN", "program": "dft", "energy_above_hull_meV_per_atom": 7, "magnetic_order": "ferromagnetic"}, "notes_on_the_results": {"notes": ["Spin–orbit coupling is added to the collinear state by second variation, and then self-consistently. In r²SCAN the spin moments within atomic spheres are Eu 6.70 μB. Without spin–orbit coupling, and on a rough k-mesh, the gap is about 0.6 eV. With the coupling, the narrowest in the self-consistent runs is 0.36 eV.", "The easy axis comes out as c. Spins at right angles to it, along a, cost 0.211 meV per magnetic atom more, so K = 0.66 MJ/m³, to within about 0.05 from the k-points and their smearing. K is less than semilocal functionals can miss by for half-filled f shells, so which direction is easier isn't settled.", "In meV per magnetic atom, the energy along a less that along c is made of +0.174 from spin–orbit coupling in second variation, −0.006 from making it self-consistent and +0.043 from the dipolar fields between the atoms (without a sample's shape). Half the change in each element's spin–orbit energy is Eu +0.147, Mg −0.001, H +0.000. That splits what two elements cause together equally between them, and would add up to the first part if second order were exact.", "Orbital moments are means over a site's atoms, projected on orthogonalised (Löwdin) atomic orbitals, in second variation, and positive where parallel to the atom's spin.", "The anisotropy field 2|K|/M would be 1.04 T and the hardness 0.57, but no field, magnetic hardness or energy product is given as a value, since K's sign isn't settled.", "The dipolar part is summed over the spin density of the run without spin–orbit coupling. It leaves out each atom's field on itself, taking an atom to be all the points that lie nearest to it. With touching spheres as the atoms, it would be +0.038 meV per magnetic atom, in place of +0.043.", "In its projected form, r²SCAN sees the spin density only along the direction that is being tested, so a tilt of the spins away from that direction has no exchange field.", "The finest k-mesh has 1,400 points, with a smearing of 0.05 eV. The directions are compared by their free energies at that smearing. The PAW data and the cutoff, of 561 eV, are the defaults of the DFT code."]}, "run_times": {"this_property": ["r²SCAN single point (9 atoms, 175 k-points, spin-polarised): 14 s on 8 vCPUs (Intel Xeon).", "NumPy and SciPy, dipolar sum over the spin density: 7 s on 8 vCPUs (Intel Xeon).", "r²SCAN single point with force-theorem magnetic anisotropy, continued from the converged state (9 atoms, 175 k-points, 1,400-point k-mesh for the non-self-consistent bands, spin-polarised): 82 s on 8 vCPUs (Intel Xeon).", "r²SCAN+SOC single point, 2 runs (9 atoms, 1,400 k-points, non-collinear): 86 s to 3.6 min each on 8 vCPUs (Intel Xeon).", "Together these used 54 vCPU-minutes."]}}